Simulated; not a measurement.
{"material": "amorphous SiO₂/largely crystalline HfO₂ with an oxide layer of 75% Sn and 25% Ag", "family": "dipole layers between amorphous silica and largely crystalline hafnia", "design": {"dopant": "Sn", "codopant": "Ag", "share": 25}, "added_cations_1e14_per_cm2": {"Ag": 1.81, "Sn": 5.44}, "method": "Learned potentials made this structure. NEP89 quenched the two films, and PET-MAD relaxed them, and then, with every mass set to 25 u, melted the middle of the stack at 5000 K, held it at 3200 K for 4.5 ps, cooled it to 1400 K in 9 ps and then to 100 K, and relaxed it. r²SCAN at 500 eV (PAW, Γ point, dipole correction) then relaxed it for up to 12 steps, towards 0.12 eV/Å. Atoms tagged 0 stayed where the potentials put them, and those tagged 2 moved as one body. The undoped stacks' and crystalline oxides' values were calculated beforehand in the DFT code, with the same PAW files. A threshold shift is the vacuum step of a blank, which is the same stack with a layer of HfO₂, less this stack's.", "check_against_measurements": "This method missed its check: for six elements, differences between mean shifts were 0.32 V off, where 0.25 was allowed and predicting no change gives 0.44. That supports a large change's direction, and not its size. The other quantities are unchecked. No measured shift was compared for Ag. No measured shift was compared for Sn.", "limits": "There is no silicon channel, gate metal or fixed charge, and the layer was put at the interface by hand. The potentials have no explicit long-range electrostatics. PET-MAD's energies favour large dipoles more than r²SCAN's do, so it probably exaggerates differences between layers. The slab's free faces can set its gap. The melt's height is fixed by an assumed volume for each oxide, which the added thickness mostly repeats.", "note": "This is one small glass. Its step scatters from glass to glass by 0.6 to 1.2 V, depending on the layer, so only the mean of many is a prediction. A state's shares are as the DFT code divides it among the atoms, and another division would give other shares.", "zero_of_the_shifts": "The blank only adds HfO₂ to HfO₂, which should shift nothing, yet its vacuum step lies 0.26 ± 0.05 V from that of the stack with no layer, for an unknown cause. So the zero of these shifts is unsure by about that much, and those from the blank were mostly more negative than the measured ones. This layer's mean shift is negative from the blank and positive from the stack with no layer, so the calculation doesn't show which way it moves a threshold.", "threshold_shift_of_all_cells_V": {"mean": -0.268, "standard_error": 0.071, "cells": 116, "mean_from_the_stack_with_no_layer": 0.018}, "r2SCAN": {"vacuum_step_hafnia_less_silica_eV": -2.063, "slab_gap_eV": 0.919, "highest_filled_state_shares": {"Si": 0.0, "O": 0.45, "Hf": 0.01, "Sn": 0.02, "Ag": 0.51}, "lowest_empty_state_shares": {"Si": 0.01, "O": 0.47, "Hf": 0.01, "Sn": 0.32, "Ag": 0.19}, "threshold_shift_V": 0.222, "largest_force_left_eV_per_angstrom": 0.149, "dopants": {"Ag": {"effective_coordination_number": 3.93, "oxygen_bond_angstrom": 2.291, "share_of_its_oxygens_on_Si": 0.33, "share_of_its_oxygens_on_Hf": 0.67}, "Sn": {"effective_coordination_number": 4.71, "oxygen_bond_angstrom": 2.013, "share_of_its_oxygens_on_Si": 0.33, "share_of_its_oxygens_on_Hf": 0.58}}, "Si_O_Si_bridges": 42, "oxygens_on_one_Si": 12, "O_O_bonds": 0}, "structure_from_the_learned_potentials": {"cell_angstrom": [10.5, 10.5, 29.0], "elements": "Si O O O O Si Si O O O Si O Si O O Si Si O Si Si O O O O O O O Si O O Si O O O O O O O Si O Si Si O O Si O Si O O O O Si O O O O Si O O O Si O O Si O O Si O O Si Si Si O O O O Hf O O Hf Hf O O O O O Hf O O O O O Hf O O O Hf O O O O O O Hf O O Hf Hf Hf O O O O O Hf O O Hf Hf Hf O O Hf O O Hf O O O O Hf Hf O O Hf O Hf O Hf Hf O Hf Hf O O O Sn O Sn Sn Sn O Sn O O Sn O O O O O Ag Ag O O", "tags": "111110100100100011010101010011010011110010011010100100100001111001011011112111211211121112121122212211112122121221111112222221212122112222122222111111111111111111111", "positions_angstrom": [[10.416, 3.546, 14.438], [3.487, 9.716, 16.42], [2.604, 8.563, 10.36], [7.408, 8.893, 16.088], [9.256, 3.97, 13.297], [1.683, 9.349, 5.832], [9.211, 6.756, 9.604], [3.358, 4.165, 8.427], [4.925, 0.256, 5.589], [8.636, 7.999, 10.462], [9.61, 0.079, 6.016], [5.833, 0.377, 8.056], [3.345, 1.786, 11.187], [0.012, 7.313, 8.708], [5.95, 8.423, 5.26], [5.747, 9.278, 8.326], [8.243, 2.272, 9.97], [0.733, 4.711, 12.307], [7.364, 8.308, 6.104], [6.158, 2.754, 11.926], [2.105, 6.207, 7.675], [3.096, 7.107, 15.579], [8.967, 1.576, 5.838], [0.37, 2.017, 14.307], [4.511, 8.769, 7.381], [5.275, 8.78, 9.784], [7.072, 8.589, 7.687], [4.584, 9.181, 5.786], [8.379, 0.802, 10.655], [2.877, 0.327, 11.65], [1.116, 0.447, 8.137], [6.956, 1.578, 12.706], [8.209, 4.13, 6.528], [3.106, 8.949, 5.109], [6.907, 6.687, 11.872], [3.483, 5.007, 12.341], [6.796, 2.9, 10.429], [7.139, 9.435, 12.024], [8.014, 2.541, 6.76], [8.266, 6.064, 8.428], [8.514, 4.872, 16.429], [0.682, 6.831, 7.303], [0.907, 7.991, 6.225], [8.969, 0.218, 13.341], [7.862, 7.964, 11.932], [1.533, 2.036, 8.122], [7.901, 0.358, 12.17], [8.243, 2.182, 8.332], [1.732, 5.123, 10.198], [2.145, 10.183, 7.144], [6.48, 2.259, 6.352], [1.786, 9.812, 10.961], [10.131, 0.107, 7.574], [10.202, 5.732, 6.647], [8.792, 7.883, 13.285], [7.892, 6.78, 5.935], [8.597, 5.654, 6.879], [3.987, 2.076, 7.162], [8.492, 9.428, 5.696], [9.418, 5.662, 10.799], [2.165, 4.473, 11.647], [3.883, 6.468, 9.56], [9.415, 3.154, 10.714], [5.31, 1.259, 6.793], [0.48, 10.253, 5.138], [3.673, 1.79, 9.621], [3.064, 2.584, 8.36], [1.127, 0.021, 9.669], [4.366, 7.594, 11.976], [2.675, 5.5, 8.995], [4.064, 7.846, 10.425], [9.751, 4.387, 11.744], [0.155, 7.837, 20.017], [5.323, 2.65, 18.454], [1.892, 9.268, 22.078], [1.331, 4.316, 14.657], [5.605, 1.216, 19.777], [8.352, 6.182, 15.583], [8.89, 9.268, 22.076], [3.627, 9.404, 18.41], [1.905, 6.676, 19.66], [3.642, 8.942, 23.89], [3.65, 0.445, 20.083], [5.662, 5.454, 18.151], [0.078, 2.582, 20.184], [1.888, 1.295, 21.876], [0.082, 3.923, 18.665], [0.081, 5.307, 20.187], [4.446, 1.81, 15.369], [5.391, 4.016, 22.076], [7.138, 2.553, 20.195], [8.892, 4.02, 22.08], [8.996, 8.003, 15.22], [9.755, 3.916, 15.957], [3.641, 1.249, 23.83], [0.14, 6.501, 23.841], [3.643, 10.38, 22.36], [3.496, 8.031, 19.949], [7.141, 6.5, 23.836], [1.892, 4.019, 22.075], [1.755, 0.061, 18.31], [1.791, 8.152, 17.932], [0.114, 0.079, 20.244], [5.227, 6.704, 19.66], [0.144, 3.69, 23.889], [7.235, 0.05, 20.269], [5.391, 7.795, 23.466], [0.14, 10.382, 22.361], [6.921, 3.887, 18.645], [7.14, 3.69, 23.891], [4.654, 2.194, 11.982], [0.14, 8.943, 23.889], [8.889, 1.296, 21.88], [3.566, 5.492, 20.186], [4.841, 6.234, 16.378], [6.194, 4.149, 12.717], [9.145, 7.979, 17.985], [8.836, 1.431, 19.806], [8.853, 6.699, 19.631], [8.89, 7.796, 23.467], [8.892, 6.547, 21.882], [3.642, 6.499, 23.838], [5.39, 2.544, 23.466], [5.389, 1.295, 21.88], [0.141, 1.249, 23.833], [1.734, 1.416, 19.76], [7.139, 8.941, 23.891], [8.911, 0.023, 18.275], [5.389, 6.543, 21.883], [8.837, 2.859, 18.374], [8.891, 2.544, 23.465], [1.89, 7.797, 23.47], [1.3, 5.521, 17.978], [7.192, 5.357, 20.205], [0.142, 5.134, 22.367], [5.392, 9.266, 22.074], [3.642, 5.133, 22.365], [7.142, 1.248, 23.837], [0.111, 9.286, 18.62], [7.142, 5.132, 22.364], [1.89, 6.547, 21.885], [1.891, 2.544, 23.462], [7.142, 10.382, 22.363], [3.641, 3.69, 23.89], [1.81, 2.861, 18.396], [3.565, 4.749, 16.42], [7.339, 9.223, 18.021], [5.585, 6.2, 14.599], [1.839, 8.679, 15.77], [0.368, 0.142, 13.735], [4.298, 10.498, 14.612], [8.868, 5.296, 18.044], [5.253, 5.962, 12.681], [2.24, 9.99, 14.24], [5.568, 10.232, 18.329], [1.779, 5.61, 16.007], [7.066, 7.825, 19.488], [10.474, 9.592, 15.528], [4.781, 7.728, 17.841], [7.163, 4.021, 16.572], [0.476, 7.122, 15.54], [5.884, 3.334, 14.865], [3.445, 2.574, 16.991], [0.645, 9.573, 12.054], [2.185, 2.855, 11.468]]}, "structure_after_r2SCAN": {"cell_angstrom": [10.5, 10.5, 29.0], "elements": "Si O O O O Si Si O O O Si O Si O O Si Si O Si Si O O O O O O O Si O O Si O O O O O O O Si O Si Si O O Si O Si O O O O Si O O O O Si O O O Si O O Si O O Si O O Si Si Si O O O O Hf O O Hf Hf O O O O O Hf O O O O O Hf O O O Hf O O O O O O Hf O O Hf Hf Hf O O O O O Hf O O Hf Hf Hf O O Hf O O Hf O O O O Hf Hf O O Hf O Hf O Hf Hf O Hf Hf O O O Sn O Sn Sn Sn O Sn O O Sn O O O O O Ag Ag O O", "tags": "111110100100100011010101010011010011110010011010100100100001111001011011112111211211121112121122212211112122121221111112222221212122112222122222111111111111111111111", "positions_angstrom": [[10.433, 2.793, 14.186], [3.284, 8.966, 15.914], [2.571, 8.606, 10.374], [7.134, 8.228, 15.82], [9.42, 3.357, 13.015], [1.683, 9.349, 5.832], [9.214, 6.715, 9.594], [3.358, 4.165, 8.427], [4.925, 0.256, 5.589], [8.622, 7.973, 10.412], [9.61, 0.079, 6.016], [5.833, 0.377, 8.056], [3.185, 1.797, 11.219], [0.012, 7.313, 8.708], [5.95, 8.423, 5.26], [5.747, 9.278, 8.326], [8.249, 2.248, 9.942], [0.65, 4.892, 12.3], [7.364, 8.308, 6.104], [6.074, 2.727, 11.858], [2.105, 6.207, 7.675], [2.933, 6.381, 15.155], [8.967, 1.576, 5.838], [0.4, 1.259, 14.274], [4.511, 8.769, 7.381], [5.241, 8.794, 9.788], [7.072, 8.589, 7.687], [4.584, 9.181, 5.786], [8.331, 0.796, 10.681], [2.698, 0.328, 11.772], [1.116, 0.447, 8.137], [6.76, 1.486, 12.639], [8.209, 4.13, 6.528], [3.106, 8.949, 5.109], [6.785, 6.656, 11.636], [3.403, 5.052, 12.305], [6.812, 2.901, 10.423], [7.01, 9.357, 11.913], [8.014, 2.541, 6.76], [8.266, 6.064, 8.428], [8.362, 4.169, 15.946], [0.682, 6.831, 7.303], [0.907, 7.991, 6.225], [8.697, 0.131, 13.381], [7.772, 7.907, 11.811], [1.533, 2.036, 8.122], [7.732, 0.294, 12.122], [8.243, 2.182, 8.332], [1.684, 5.095, 10.155], [2.145, 10.183, 7.144], [6.48, 2.259, 6.352], [1.659, 9.797, 10.941], [10.131, 0.107, 7.574], [10.202, 5.732, 6.647], [8.697, 7.774, 13.178], [7.892, 6.78, 5.935], [8.597, 5.654, 6.879], [3.987, 2.076, 7.162], [8.492, 9.428, 5.696], [9.321, 5.591, 10.795], [2.063, 4.519, 11.645], [3.85, 6.47, 9.658], [9.514, 3.128, 10.483], [5.31, 1.259, 6.793], [0.48, 10.253, 5.138], [3.554, 1.755, 9.661], [3.064, 2.584, 8.36], [1.124, 0.086, 9.673], [4.305, 7.699, 12.04], [2.675, 5.5, 8.995], [4.026, 7.9, 10.441], [9.795, 4.266, 11.625], [-0.085, 7.196, 19.5], [5.08, 2.044, 17.956], [1.651, 8.59, 21.576], [1.391, 3.489, 14.291], [5.338, 0.618, 19.282], [8.222, 5.438, 15.026], [8.649, 8.59, 21.575], [3.389, 8.753, 17.983], [1.69, 6.021, 19.202], [3.401, 8.263, 23.389], [3.401, -0.204, 19.597], [5.537, 4.842, 17.676], [-0.142, 1.93, 19.681], [1.646, 0.617, 21.375], [-0.119, 3.247, 18.147], [-0.15, 4.65, 19.674], [4.243, 0.964, 14.744], [5.15, 3.338, 21.575], [6.911, 1.888, 19.693], [8.651, 3.341, 21.578], [8.757, 7.313, 15.118], [9.741, 3.292, 15.655], [3.4, 0.57, 23.329], [-0.101, 5.823, 23.34], [3.402, 9.702, 21.858], [3.276, 7.395, 19.521], [6.9, 5.821, 23.334], [1.651, 3.341, 21.573], [1.553, -0.616, 17.797], [1.619, 7.451, 17.506], [-0.108, -0.58, 19.72], [5.03, 6.024, 19.229], [-0.097, 3.012, 23.388], [6.972, -0.623, 19.714], [5.15, 7.117, 22.965], [-0.101, 9.704, 21.859], [6.718, 3.224, 18.135], [6.899, 3.012, 23.39], [4.534, 2.242, 11.923], [-0.101, 8.265, 23.388], [8.648, 0.618, 21.378], [3.361, 4.827, 19.682], [4.717, 5.71, 15.996], [6.102, 4.105, 12.682], [8.956, 7.268, 17.441], [8.62, 0.786, 19.312], [8.657, 6.019, 19.143], [8.649, 7.118, 22.966], [8.651, 5.869, 21.381], [3.401, 5.821, 23.337], [5.149, 1.866, 22.964], [5.148, 0.616, 21.378], [-0.1, 0.571, 23.331], [1.499, 0.747, 19.256], [6.898, 8.263, 23.389], [8.685, -0.645, 17.81], [5.148, 5.864, 21.381], [8.619, 2.191, 17.882], [8.65, 1.866, 22.964], [1.649, 7.118, 22.969], [1.195, 4.812, 17.533], [6.973, 4.68, 19.719], [-0.1, 4.456, 21.866], [5.151, 8.588, 21.573], [3.401, 4.455, 21.864], [6.901, 0.57, 23.336], [-0.119, 8.638, 18.078], [6.9, 4.453, 21.863], [1.649, 5.869, 21.384], [1.65, 1.866, 22.961], [6.901, 9.704, 21.862], [3.4, 3.012, 23.389], [1.572, 2.155, 17.855], [3.57, 4.063, 15.891], [7.048, 8.648, 17.722], [5.6, 6.277, 14.396], [1.62, 7.861, 15.426], [-0.022, -0.546, 13.65], [3.776, 9.73, 14.053], [8.649, 4.637, 17.549], [5.206, 5.923, 12.532], [1.885, 9.038, 13.785], [5.273, 9.641, 17.841], [1.697, 4.861, 15.591], [6.878, 7.166, 19.077], [10.295, 8.892, 15.456], [4.583, 7.104, 17.458], [7.019, 3.304, 16.048], [0.302, 6.345, 15.182], [5.231, 2.911, 14.595], [3.186, 1.81, 16.388], [0.352, 9.46, 11.791], [2.044, 2.888, 11.509]]}, "run_times": ["melt and quench of 2 cells with the learned potential PET-MAD, 64 runs (165 atoms): 2,189 to 5,012 s each on 4 vCPUs (AMD EPYC, Intel Xeon).", "r²SCAN relaxation, 127 runs (165 atoms): 136 to 1,533 s each on 16 vCPUs (AMD EPYC, Intel Xeon).", "HSE06 single point, 4 runs (165 atoms): 758 to 1,166 s each on 16 vCPUs (Intel Xeon)."]}